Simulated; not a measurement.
{"formula": "CaMn3(P2O7)2", "space_group": "P2_1/c", "property": "refractive index and optical absorption", "method": {"name": "r²SCAN+U by independent particles, moved to HSE06's gap, without excitons, local fields, phonons or spin–orbit coupling", "program": "dft", "known_error": "We have no test on magnets, and in our tests on 54 other crystals with direct gaps over 1.2 eV, it missed the refractive index measured below the gap by 3% on average."}, "notes": ["In a magnet one shift for all transitions is crude, and those within an ion's own shell, which colour many such crystals, are missing.", "The onsets share the error of HSE06's gap. We have no test on such salts of divalent manganese, and in our tests on ten ionic halides without moments, to which it gave 4 to 6 eV, HSE06 was 1.1 to 2.6 eV narrower than the measured band gap.", "The remaining notes are on the crystal's structure and ground state.", "In our tests on oxides of divalent Mn or Ni, the gap in r²SCAN with a U was mostly too narrow, by up to 1.8 eV.", "r²SCAN+U can choose the wrong magnetic order, or give one to a crystal that really has none."], "caution": "The crystal's structure or ground state is in some doubt; see the notes after the results.", "structure": {"cell": {"a": 7.589, "b": 7.719, "c": 9.598, "beta": 111.56}, "sites": [["Ca", "2a", 0, 0, 0], ["Mn", "2b", 0.5, 0, 0], ["Mn", "4e", 0.3071, 0.1198, 0.4682], ["P", "4e", 0.1002, 0.0705, 0.706], ["P", "4e", 0.3707, 0.7054, 0.1898], ["O", "4e", 0.097, 0.5297, 0.799], ["O", "4e", 0.119, 0.1992, 0.5934], ["O", "4e", 0.1735, 0.6142, 0.1724], ["O", "4e", 0.2257, 0.1188, 0.8685], ["O", "4e", 0.3149, 0.6246, 0.6062], ["O", "4e", 0.4655, 0.5845, 0.113], ["O", "4e", 0.4802, 0.7173, 0.3573]], "relaxed_in": "r²SCAN+U (U = 1.7 eV on Mn)", "starting_structure": "a calculated one from the Materials Project"}, "values": {"refractive_index_at_long_wavelengths": 1.67, "electronic_permittivity": 2.8, "refractive_index_at_589_nm": 1.69, "refractive_index_at_589_nm_by_polarisation": {"along b": 1.68, "nearly perpendicular to the bc plane": 1.69, "at 7° from c": 1.69}, "birefringence_at_long_wavelengths": 0.009, "birefringence_at_589_nm": 0.01, "abbe_number": 68, "onset_of_direct_absorption_at_1_per_μm_eV": 6.09, "onset_above_band_gap_eV": 0.82, "onset_of_direct_absorption_at_10_per_μm_eV": 7.88, "direct_absorption_at_589_nm_per_μm": 0, "efficiency_of_an_ideal_solar_cell_0.5_μm_thick_by_direct_absorption_percent": 0.0}, "ground_state": {"method": "r²SCAN+U", "program": "dft", "energy_above_hull_meV_per_atom": 10, "magnetic_order": "ferrimagnetic", "kind_of_order_is_decided_in_this_method": false}, "notes_on_the_results": {"notes": ["Every transition is moved up by 1.06 eV, which makes the least direct gap 5.42 eV, as in HSE06. The band gap in HSE06 is 5.27 eV, and without a phonon or the flip of a spin nothing is absorbed between the two.", "The transition across r²SCAN+U's least direct gap, at Γ, is forbidden or nearly so: its Kane energy 2|p|²/m is under 0.01 eV. The first transition at that point whose mean Kane energy is 1 eV or more lies 2.28 eV higher.", "Direct absorption that is under 1 per μm, but can still matter in a thick piece, begins at the least direct gap of 5.42 eV.", "Some polarisation reaches 1 per μm at 6.06 eV, and at 6.25 eV all of them do, a spread of 0.20 eV. The first polarisation lies perpendicular to the ab plane and the last at 11° from c, 35° apart. In between, the strongest absorption falls back to 1.3 per μm, at 6.19 eV.", "The remaining notes are on the crystal's structure and ground state.", "The magnetic order is undecided, since the lowest states are too close to rank with confidence.", "The gap depends on the order: in r²SCAN+U and on the same k-points, another state, with opposed spins and no net moment, has a gap that is 0.08 eV wider."]}, "run_times": {"this_property": ["HSE06 single point with band energies (44 atoms, 12 k-points, bands at 6 k-points, spin-polarised): 61 s on 16 vCPUs (AMD EPYC).", "r²SCAN+U single point with independent-particle optics (44 atoms, 72 k-points, 323 bands, k·p interpolation between the k-points, spin-polarised): 3.2 min on 16 vCPUs (AMD EPYC).", "r²SCAN+U single point with independent-particle optics (44 atoms, 72 k-points, 1 k-point for the optics, 111 empty bands, spin-polarised): 1.8 min on 16 vCPUs (AMD EPYC).", "Together these used 98 vCPU-minutes."]}}